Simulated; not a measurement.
{"formula": "GdBiTe3", "space_group": "R3m", "property": "refractive index and optical absorption", "method": {"name": "r²SCAN+rVV10 by independent particles, moved to HSE06's gap, without excitons, local fields, phonons or spin–orbit coupling", "program": "dft", "known_error": "In our test on PbTe, whose gap spin–orbit coupling nearly closes, this method falsely made it a solar cell of 28% efficiency."}, "notes": ["Spin–orbit coupling, which is left out, may change the gap and this spectrum.", "The onsets share the error of HSE06's gap. In our tests on 56 compounds of Tl, Pb or Bi, HSE06 without spin–orbit coupling missed the measured gap by 0.5 eV on average, and was usually too wide.", "The remaining notes are on the crystal's structure and ground state.", "The ground state's two gaps alone don't show whether spin–orbit coupling has inverted the bands.", "Without spin–orbit coupling, the gap in r²SCAN+rVV10 of a compound of Pb, Bi or Po can be far wider than the real one, as it is in PbTe and Bi₂Te₃.", "With spin–orbit coupling a gap in r²SCAN+rVV10 is usually too narrow, unless the bands are inverted, so it needn't be nearer the real one than the gap without.", "r²SCAN+rVV10 can choose the wrong magnetic order, or give one to a crystal that really has none."], "caution": "Some of these results are doubtful; see the notes after them.", "structure": {"cell": {"a": 4.387, "c": 31.386}, "sites": [["Gd", "3a", 0, 0, 0], ["Bi", "3a", 0, 0, 0.2023], ["Te", "3a", 0, 0, 0.3855], ["Te", "3a", 0, 0, 0.6047], ["Te", "3a", 0, 0, 0.8157]], "relaxed_in": "r²SCAN+rVV10", "starting_structure": "a calculated one, made by putting other elements into a structure from the Materials Project or the Crystallography Open Database and relaxing it with the learned potential PET-OMat"}, "values": {"refractive_index_at_long_wavelengths": 3.72, "electronic_permittivity": 13.8, "refractive_index_at_589_nm": 4.78, "refractive_index_at_589_nm_by_polarisation": {"across c": 4.7, "along c": 4.94}, "birefringence_at_long_wavelengths": 0.177, "birefringence_at_589_nm": 0.278, "abbe_number": null, "onset_of_direct_absorption_at_1_per_μm_eV": 1.42, "onset_above_band_gap_eV": 0.0, "onset_of_direct_absorption_at_10_per_μm_eV": 1.7, "direct_absorption_at_589_nm_per_μm": 26, "efficiency_of_an_ideal_solar_cell_0.5_μm_thick_by_direct_absorption_percent": 32.6}, "ground_state": {"method": "r²SCAN+rVV10", "program": "dft", "energy_above_hull_meV_per_atom": 30, "magnetic_order": "antiferromagnetic"}, "notes_on_the_results": {"notes": ["Spin–orbit coupling takes much of r²SCAN+rVV10's gap, so this spectrum, which lacks it, may be far from the real one.", "Every transition is moved up by 0.17 eV, which makes the least direct gap 1.42 eV, as in HSE06. That is also its band gap.", "The transition across r²SCAN+rVV10's least direct gap is weak: its Kane energy 2|p|²/m is 0.88 eV, as a mean over polarisations (0.00 across c and 2.6 along c). The first transition at that point whose mean Kane energy is 1 eV or more lies 0.25 eV higher.", "The polarisations' onsets lie close together: their spread, from where one reaches 1 per μm to where all do, is 0.01 eV.", "Up to 8 eV, the mean ε₂, smoothed by 0.1 eV, has a peak of 25 at 3.2 eV.", "Light of 589 nm lies above the direct gap, so the index there is the real part of a complex one, which we haven't tested and which can change fast with the wavelength. The mean index doesn't rise from 656 nm to 486, where it is 4.81 and 4.47, so it has no Abbe number.", "Sunlight (AM1.5G) offers 32.2 mA/cm² above the band gap of 1.42 eV, of which a film 500 nm thick on a mirror, with no reflection at its front, absorbs 31.6. With only the radiative loss of a perfect absorber with that gap, a film's efficiency would be 32.6%.", "In a magnet one shift for all transitions is crude, and those within an ion's own shell, which colour many such crystals, are missing. Local fields would lower the index and the absorption most for light polarised perpendicular to its layers. In our tests on four layered semiconductors, that index less the one within the layers was 0.2 to 0.6 too high, so a large birefringence may be half the real one, and a small one many times too small or of the wrong sign. With Bi, spin–orbit coupling could lower the edge by anything from almost nothing to about 1.2 eV, and no value from this spectrum is corrected for that. If p, d or f levels of Bi and Te form a band edge, spin–orbit coupling mixes them, which can brighten a weak or forbidden transition, though not one that parity forbids. r²SCAN+rVV10 misplaces the f levels of Gd, so the transitions from or to them are unreliable."]}, "run_times": {"this_property": ["HSE06 single point with band energies (10 atoms, 25 k-points, bands at 5 k-points, spin-polarised): 83 s on 16 vCPUs (Intel Xeon 6975P-C).", "PBEsol+U single point (10 atoms, 10 k-points, spin-polarised): 17 s on 4 vCPUs (Intel Xeon Platinum 8488C).", "HSE06 single point (10 atoms, 25 k-points, spin-polarised): 29 s on 16 vCPUs (Intel Xeon).", "r²SCAN+rVV10 single point with independent-particle optics (10 atoms, 196 k-points, 165 bands, k·p interpolation between the k-points, spin-polarised): 4.2 min on 16 vCPUs (Intel Xeon).", "r²SCAN+rVV10 single point with independent-particle optics (10 atoms, 196 k-points, 1 k-point for the optics, 42 empty bands, spin-polarised): 54 s on 16 vCPUs (AMD EPYC).", "Together these used 1.9 vCPU-hours."]}}